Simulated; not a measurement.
{"formula": "La4As2TeSe", "space_group": "P2/m", "property": "orbital make-up of the electronic states", "method": {"name": "r²SCAN+rVV10, with Löwdin's projections of the states", "program": "our DFT code", "known_error": "In our tests on 61 crystals, our DFT code and VASP agreed within 0.05 eV on a centre and 1 point on a share nine times in ten, but another choice of orbitals often changes a share by 10 to 60% of itself, and typically moves a centre by 0.1 eV, or by 0.3 for an early metal's d and 0.7 for a metal's p."}, "notes": ["Our DFT code projects the states on free atoms' orbitals, made orthogonal by Löwdin's method, and our own script averages over energy, so counts and shares are approximate.", "A shell's centre is the mean energy of the middle 80% of its filled states, over all its element's atoms, and its marks are the means around their 10% and 90% points. Its count includes its share of the bonds, so a formally empty shell has one too.", "Energies are from the Fermi level, and states are counted down to −12 eV, or −17 for La 5d, As 4s, As 4p, Te 5s, Te 5p and Se 4p. A shell may have gaps between its marks, so its centre is a mean and needn't be a level. Weight in a distant band can pull a mark far out, and the centre too.", "Densities of states are of both spins, and are converged to about 5%, except beside narrow peaks and in dips. Those at the Fermi level are averaged over about 0.1 eV, so beside a steep edge they take in its tail.", "The rest of the states lies in shells that aren't named, such as most elements' outer s, or in no orbital, as between the atoms. Most metals' empty p shells aren't projected on, so their neighbours' counts and shares take in part of that weight.", "The d shell of La is wide enough to take in part of the neighbours' states, so its weight in the filled states and at the Fermi level can be too high.", "The f shell of La is empty in the free atom, so its count is mixed in from other states, and its weight in the filled states and at the Fermi level depends much on the projection.", "These states are calculated without spin–orbit coupling, which would split Se 4p and Te 5p."], "values": {"filled_shells": {"La 5d": {"electrons_per_atom": 2.0, "centre_eV": null, "lower_mark_eV": null, "upper_mark_eV": -0.4}, "La 4f": {"electrons_per_atom": 0.2, "centre_eV": -2.27, "lower_mark_eV": -4.6, "upper_mark_eV": -0.2}, "As 4s": {"electrons_per_atom": 1.5, "centre_eV": -10.57, "lower_mark_eV": -10.7, "upper_mark_eV": -10.5}, "As 4p": {"electrons_per_atom": 3.8, "centre_eV": -2.59, "lower_mark_eV": -3.5, "upper_mark_eV": -2.2}, "Te 5s": {"electrons_per_atom": 1.6, "centre_eV": -12.05, "lower_mark_eV": -12.2, "upper_mark_eV": -11.7}, "Te 5p": {"electrons_per_atom": 4.4, "centre_eV": -3.79, "lower_mark_eV": -4.6, "upper_mark_eV": -2.5}, "Se 4p": {"electrons_per_atom": 4.6, "centre_eV": -4.06, "lower_mark_eV": -4.6, "upper_mark_eV": -3.0}}, "states_at_the_fermi_level_per_eV_per_atom": 0.41, "mean_states_per_eV_per_atom_in_ranges_from_the_fermi_level": {"−1.5 to 0 eV": 0.17, "−0.3 to 0 eV": 0.39, "0 to 0.3 eV": 0.41, "0 to 1.5 eV": 0.85}, "shares_at_the_fermi_level_percent": {"La 5d": 76, "La 4f": 12, "As 4p": 4, "Te 5p": 2, "Se 4p": 2, "the rest": 4}, "states_at_the_fermi_level_per_eV_per_atom_of_its_element": {"La 5d": 0.62, "La 4f": 0.1, "As 4s": 0.002, "As 4p": 0.063, "Te 5s": 0.002, "Te 5p": 0.069, "Se 4p": 0.059}}, "structure": {"cell": {"a": 7.601, "b": 4.385, "c": 7.671, "beta": 109.22}, "sites": [["La", "2m", 0.2633, 0, 0.7698], ["La", "2n", 0.2514, 0.5, 0.2349], ["As", "1a", 0, 0, 0], ["As", "1e", 0.5, 0.5, 0], ["Te", "1f", 0, 0.5, 0.5], ["Se", "1g", 0.5, 0, 0.5]], "relaxed_in": "r²SCAN+rVV10", "starting_structure": "a calculated one from the Alexandria database"}, "ground_state": {"method": "r²SCAN+rVV10", "program": "our DFT code", "energy_above_hull_meV_per_atom": 13, "magnetic_order": "none"}, "notes_on_the_results": {"notes": ["Part of La 5d lies far down, among the s bands, which pull its lower mark down to −8.4 eV, and can pull its centre too, which comes out at −3.05 eV, so neither is given as a value.", "Within 1.5 eV of the Fermi level the density of states, per eV and atom and averaged over about 0.1 eV, is highest (2.69) at the upper end of that range. Unaveraged, it is under 0.002, as in a gap or a very light band, from about −1.76 to −1.21 eV."]}, "run_times": {"this_property": ["Our DFT code, r²SCAN+rVV10 single point with density of states (8 atoms, 200 k-points, 1,215-point k-mesh for the density of states): 34 s on 16 vCPUs (AMD EPYC)."]}}